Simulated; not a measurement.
{"subject": "A step of wet etching: the Ge–Si bond of GeH₃–SiH₃, attacked in water by HF₂⁻ with NH₄⁺, with 3 further water molecules", "context": "The cluster is a free molecule that stands for one site of SiGe, with no lattice to hold it. The etchant is met in buffered HF. Clusters and etchants are crossed systematically, so this needn't be a workable etch, and one step's rate isn't a film's etch rate.", "cluster_smiles": "[GeH3:1][SiH3:2]", "etchant_smiles": "[F-:3].F.[NH4+]", "numbered_atoms": "1 is the centre, 2 leaves it, and 3 or an atom like it attacks. Protons on N, O, S and halogens are free to move, so the names are of the starting forms.", "total_charge": 0, "method": {"search": "A learned potential (OrbMol-v2), with a correction for the solvent that we fitted to DFT, searched at random for the complexes, intermediates and saddles, with protons passing directly or by way of the other molecules. It kept only paths on which the named etchant breaks the named bond, though a water may bind the centre too, and which leave the cluster's other bonds whole. So an attack by another of the molecules, on another bond or on a capping group may be faster. Most of that search ran on a quicker network that we taught to copy the potential, which then refined the lowest. All structures are closed shells, so no path by way of radicals, or of the solid's own electrons and holes, was searched.", "structures_and_vibrations": "B3LYP-D4 in PySCF, in a C-PCM continuum of water with SMD's radii (but at least 2 Å for metals), then converged the lowest candidates, followed each saddle downhill to both its ends by relaxations in short steps, and gave the vibrations, by differences of its forces. Its basis is def2-SVP on H to F, and def2-TZVP on heavier atoms without the main groups' f functions, with diffuse functions on N, chalcogens and halogens. Every structure, vibration and energy here is from DFT or beyond. ", "energies": "Final energies are single points by PySCF, in the def2-TZVPD basis with density fitting, in SMD's continuum of water at 25 °C, with SMD18's radii for Br and I and at least 2 Å for each metal. Elements past Kr have def2's scalar-relativistic core potentials, and there is no other relativity, no spin–orbit coupling and no counterpoise correction. The second continuum is C-PCM, with 1.2 times the van der Waals radii (1.32 Å for H, and at least 2.4 Å for metals) and no surface tensions. The values in a vacuum are on the same structures. There most ions with two or more negative charges don't bind their last electrons, which only the basis holds in. CCSD(T) is a composite estimate of its basis limit in a vacuum, with ωB97M-V's solvation energy added: Hartree–Fock in quadruple zeta, MP2's correlation extrapolated from triple and quadruple zeta (both by PySCF), and Psi4's DLPNO-CCSD(T) less its local MP2 in triple zeta, with its normal cut-offs, but for a tight one on pairs and looser ones on triples. The bases are jun-cc-pV(n+d)Z for H, B to F and Al to Cl, cc-pwCVnZ for the d block, and aug-cc-pwCVnZ less its highest diffuse shell for the heavier p block, with core potentials from Cu on. The d block's outer cores and the heavier p block's d shells are correlated, and other cores are frozen. On 14 small reactions of ours, the local approximation was 0.014 eV (0.6% of their mean size) from canonical CCSD(T) on average, and at most 0.04 eV (3%), and bound every complex a little too weakly.", "charges_and_bond_orders": "Charges, Wiberg's bond orders (both in intrinsic atomic orbitals) and frontier levels are ωB97M-V's in SMD. Atoms are numbered by their lines in that point's own structure, and angles are in degrees.", "free_energies": "A free energy adds to each method's energy the zero-point and thermal terms of a rigid rotor and harmonic oscillator, with Grimme's free-rotor entropy for soft modes, at 1 mol/L. Each state is the lowest arrangement that was found for it, with no symmetry number or entropy of conformers, so values are for one bond. Changes of conformer and of hydrogen bonds, the moves of protons away from an intermediate's centre or within the reactants' and products' complexes, and a metal's uptake of water are all taken to be fast.", "barriers_and_rates": "The barrier is the largest rise in free energy along the path, from the separate reactants, their complex, or any intermediate that is reached before that rise's top. B3LYP-D4, with estimated thermal terms, judges which minima off the path are so reached. But where such a minimum seemed deep enough to raise the barrier, and its way in lay within about 30 kJ/mol of that top, ωB97M-V at 25 °C settles it for all methods. Every method's barrier is along the path that is lowest by ωB97M-V, which needn't be its own lowest. Rates are Eyring's, with no tunnelling or recrossing. The continuum is that of pure water at 25 °C at every temperature, which is a rough stand-in for a hot or concentrated bath, and its own entropy is counted in the energy. Bringing molecules together costs a gas's entropy here, so a barrier from the separate reactants probably grows too fast with temperature, by roughly 15 kJ/mol in 100 K, and these rates give no reliable activation energy."}, "known_errors": "These calculations missed their check against measurements, in every method. On 31 measured rates of molecules in water, ωB97M-V's barriers are 13 kJ/mol (17%) off on average, which is over a hundredfold in rate. It orders 49 of 53 clearly different pairs of molecules' rates rightly, but its differences are about as far off as the measured ones are large. Against 19 etch rates of Si, Ge and their compounds, each taken as one site's barrier, it's 27 kJ/mol (30%) off, and orders only 16 of 21 clear pairs rightly, so it doesn't predict selectivities. Its 22 activation energies are 30 kJ/mol (51%) too low on average. No molecule tested an oxidation, fluoride's attack on Si, or any bond of Si or Ge but Si–O, and nothing tested HfO₂, ZrO₂, a low-k film or any III–V compound but AlN. For bonds of Ge, ωB97M-V rightly makes SiGe slower than Si in TMAH, but with a barrier 40 kJ/mol (46%) too high. That of Ge in H₂O₂ is 57 (83%) too high, which wrongly makes it slower than Si there, though it really etches far faster. In our own tests, three new searches in place of the one, with an earlier and less thorough way of following them up, moved 102 barriers by 4 kJ/mol (6%) on average, 13 of them by over 10, and by at most 26. Converging and vibrating the structures again in a triple-zeta basis on every atom moved 21 smaller cases' barriers by 1.2 kJ/mol (1.4%) on average, and by at most 4. The forces leave out the grid's response. Adding it, on a finer grid, moved 34 structures' free energies by 0.3 kJ/mol on average (0.4% of a typical barrier), and by at most 3.", "separate_reactants": {"about": "The zero of every level is the cluster alone at 1 mol/L, and the etchant together with its waters at 1 mol/L, each in the continuum. That leaves out the coming together of HF₂⁻ and NH₄⁺ from a dilute bath, whose free energy is +11 kJ/mol by ωB97M-V at 1 mol/L, from three waters round each.", "cluster": {"centre": "Ge2", "centre's_charge": 0.23, "centre's_neighbours": [{"atoms": "Ge2–Si1", "group": "SiH₃, which leaves", "length_ang": 2.39, "bond_order": 1.01, "charge": 0.43}, {"atoms": "Ge2–H6", "group": "H", "length_ang": 1.542, "bond_order": 0.97, "charge": -0.09, "angle_from_the_leaving_atom": 111}, {"atoms": "Ge2–H7", "group": "H", "length_ang": 1.542, "bond_order": 0.97, "charge": -0.09, "angle_from_the_leaving_atom": 111}, {"atoms": "Ge2–H8", "group": "H", "length_ang": 1.542, "bond_order": 0.97, "charge": -0.09, "angle_from_the_leaving_atom": 111}], "highest_filled_eV": -10.049, "lowest_empty_eV": 1.314}, "etchant_with_its_waters": {"molecules": "HF₂⁻ + NH₄⁺ + 3 H₂O", "highest_filled_eV": -11.541}}, "mechanism": "direct: no adduct of the new group was found to lie on the path", "lowest_path_found": [{"point": "the reactants' complex", "molecules": "GeSiH₆ + HF₂⁻ + NH₄⁺ + 3 H₂O", "free_energy_at_25_C_kJ_per_mol": {"ωB97M-V": 32.0, "PBE0-D3(BJ)": 29.4, "r²SCAN-D4": 31.7, "LC-ωPBE-D3(BJ)": 30.6, "ωB97M-V in C-PCM": 41.4}, "energy_without_thermal_terms_by_ωB97M-V_kJ_per_mol": -17.6, "centre": "Ge1", "centre's_charge": 0.22, "centre's_neighbours": [{"atoms": "Ge1–Si2", "group": "SiH₃, which leaves", "length_ang": 2.389, "bond_order": 1.01, "charge": 0.43}, {"atoms": "Ge1–H9", "group": "H", "length_ang": 1.542, "bond_order": 0.97, "charge": -0.09, "angle_from_the_leaving_atom": 111}, {"atoms": "Ge1–H10", "group": "H", "length_ang": 1.543, "bond_order": 0.97, "charge": -0.09, "angle_from_the_leaving_atom": 111}, {"atoms": "Ge1–H11", "group": "H", "length_ang": 1.543, "bond_order": 0.97, "charge": -0.08, "angle_from_the_leaving_atom": 110}]}, {"point": "saddle 1", "what": "Between the two ends of its descents, Ge1–F3 forms, Ge1–Si2 breaks and H15 moves from F4 to Si2.", "unstable_mode_per_cm": "279i", "that_mode_mostly_changes": ["Si2–H15", "F4–H15"], "free_energy_at_25_C_kJ_per_mol": {"ωB97M-V": 161.5, "PBE0-D3(BJ)": 163.0, "r²SCAN-D4": 158.0, "LC-ωPBE-D3(BJ)": 172.0, "ωB97M-V in C-PCM": 170.5}, "energy_without_thermal_terms_by_ωB97M-V_kJ_per_mol": 122.5, "centre": "Ge1", "centre's_charge": 0.76, "centre's_neighbours": [{"atoms": "Ge1–Si2", "group": "SiH₃, which leaves", "length_ang": 3.172, "bond_order": 0.21, "charge": -0.01}, {"atoms": "Ge1–F3", "group": "F", "length_ang": 1.892, "bond_order": 0.47, "charge": -0.59, "hydrogen_bonds_accepted": 2, "angle_from_the_leaving_atom": 171}, {"atoms": "Ge1–H9", "group": "H", "length_ang": 1.524, "bond_order": 0.95, "charge": -0.08, "angle_from_the_leaving_atom": 87}, {"atoms": "Ge1–H10", "group": "H", "length_ang": 1.523, "bond_order": 0.94, "charge": -0.09, "angle_from_the_leaving_atom": 87}, {"atoms": "Ge1–H11", "group": "H", "length_ang": 1.528, "bond_order": 0.94, "charge": -0.07, "angle_from_the_leaving_atom": 71}], "other_changing_bonds": [{"atoms": "Si2–H15", "length_ang": 1.929, "bond_order": 0.43}, {"atoms": "F4–H15", "length_ang": 1.102, "bond_order": 0.44}]}, {"point": "the products' complex", "molecules": "GeH₃F₂⁻ + SiH₄ + NH₄⁺ + 3 H₂O", "free_energy_at_25_C_kJ_per_mol": {"ωB97M-V": 12.5, "PBE0-D3(BJ)": 32.7, "r²SCAN-D4": 22.3, "LC-ωPBE-D3(BJ)": 21.2, "ωB97M-V in C-PCM": 15.6}, "energy_without_thermal_terms_by_ωB97M-V_kJ_per_mol": -30.0, "centre": "Ge1", "centre's_charge": 0.88, "centre's_neighbours": [{"atoms": "Ge1–Si2", "group": "SiH₄, which leaves", "length_ang": 4.263, "bond_order": 0, "charge": 0.56}, {"atoms": "Ge1–F3", "group": "F", "length_ang": 1.908, "bond_order": 0.44, "charge": -0.69, "hydrogen_bonds_accepted": 0}, {"atoms": "Ge1–F4", "group": "F", "length_ang": 2.122, "bond_order": 0.28, "charge": -0.65, "hydrogen_bonds_accepted": 2}, {"atoms": "Ge1–H9", "group": "H", "length_ang": 1.531, "bond_order": 0.94, "charge": -0.12}, {"atoms": "Ge1–H10", "group": "H", "length_ang": 1.531, "bond_order": 0.93, "charge": -0.13}, {"atoms": "Ge1–H11", "group": "H", "length_ang": 1.531, "bond_order": 0.93, "charge": -0.12}]}], "barrier": {"at_25_C_kJ_per_mol": {"ωB97M-V": 161.5, "PBE0-D3(BJ)": 163.0, "r²SCAN-D4": 158.0, "LC-ωPBE-D3(BJ)": 172.0, "ωB97M-V in C-PCM": 170.5}, "range_over_the_methods_kJ_per_mol": 14.0, "that_range_as_percent_of_ωB97M-V's_barrier": 9, "by_ωB97M-V_it_runs": "from the separate reactants to saddle 1", "its_parts_by_ωB97M-V_kJ_per_mol": {"energy_in_a_vacuum": 134.1, "the_continuum": -11.6, "zero_point_energy": -5.1, "thermal_enthalpy": 3.7, "minus_T_times_entropy": 40.3}, "the_same_rise_by_the_structures'_B3LYP-D4_kJ_per_mol": 172.1}, "rates": [{"celsius": 25, "barrier_by_ωB97M-V_kJ_per_mol": 161.5, "log10_of_the_rate_per_second_with_1_mol_per_L_of_etchant_with_its_parts_together": {"ωB97M-V": -15.5, "PBE0-D3(BJ)": -15.8, "r²SCAN-D4": -14.9, "LC-ωPBE-D3(BJ)": -17.3, "ωB97M-V in C-PCM": -17.1}}, {"celsius": 80, "barrier_by_ωB97M-V_kJ_per_mol": 169.5, "log10_of_the_rate_per_second_with_1_mol_per_L_of_etchant_with_its_parts_together": {"ωB97M-V": -12.2, "PBE0-D3(BJ)": -12.4, "r²SCAN-D4": -11.7, "LC-ωPBE-D3(BJ)": -13.8, "ωB97M-V in C-PCM": -13.5}}], "net_reaction": {"about": "That bond's reaction with the neutral reagent, between separate molecules in the continuum with no explicit water, each at 1 mol/L but for water, which is pure. Against eight measured equilibria, ωB97M-V's net reactions are 28 kJ/mol (109%) too favourable for the four in which HF replaces a borate's OH, and 6 (47%) off on average for the rest. Against the NBS tables (Wagman et al., J. Phys. Chem. Ref. Data 11, Suppl. 2, 1982), ωB97M-V in SMD hydrates a lone HF 14 kJ/mol (43%) too weakly, and a water 4 kJ/mol (16%) too strongly, which by itself makes the side with HF too high.", "smiles": "F + [SiH3][GeH3] >> [F][GeH3] + [SiH4]", "free_energy_at_25_C_kJ_per_mol": {"ωB97M-V": -43.1, "PBE0-D3(BJ)": -25.7, "r²SCAN-D4": -37.9, "LC-ωPBE-D3(BJ)": -34.5, "CCSD(T)": -32.4, "ωB97M-V in C-PCM": -38.1}, "energy_without_thermal_terms_by_ωB97M-V_kJ_per_mol": -36.3}, "other_saddles_or_held_points": {"about": "These are the structures' own B3LYP-D4 energies, with no thermal terms, above the reactants' complex. None is on the paths above.", "list": [{"between": ["the products' complex", "an intermediate with the bond broken and a new group on the centre"], "is_a_saddle": true, "energy_kJ_per_mol": 159.4, "changing_bonds_ang": ["Si–H 1.94", "F–H 1.10", "O–H 1.26", "O–H 1.15"]}]}, "starts_in_the_search": 9531, "series": ["Ge–SiH₃, with H or SiH₃ on the centre, in which what changes is the number of SiH₃ groups on the centre", "Ge–SiH₃, with H or OH on the centre, in which what changes is the number of OH groups on the centre", "Ge–SiH₃, with H or F on the centre, in which what changes is the number of F groups on the centre", "MH₃–M′H₃, in which what changes is the elements M and M′", "GeH₃–SiH₃ with each etchant"], "structures_ang": {"the separate cluster": ["Si -0.064 -1.006 -0.659", "Ge 0.063 0.990 0.649", "H -1.444 -1.201 -1.174", "H 0.865 -0.924 -1.816", "H 0.305 -2.189 0.162", "H -0.323 2.220 -0.197", "H 1.495 1.201 1.182", "H -0.896 0.911 1.854"], "the reactants' complex": ["Ge -2.664 -0.574 1.021", "Si -1.748 -2.694 0.408", "F 2.297 1.987 0.914", "F 3.459 1.314 -0.969", "N 1.496 -0.748 -1.164", "O -0.082 2.742 -0.007", "O 1.355 -0.406 1.672", "O -0.656 0.890 -1.934", "H -1.590 0.340 1.645", "H -3.245 0.145 -0.214", "H -3.797 -0.753 2.053", "H -1.019 -3.294 1.555", "H -0.805 -2.550 -0.730", "H -2.836 -3.621 0.001", "H 2.949 1.643 -0.107", "H 0.657 -0.237 -1.529", "H 1.400 -0.837 -0.130", "H 2.339 -0.180 -1.351", "H -0.500 1.591 -1.250", "H 0.005 3.645 -0.349", "H 1.577 -1.671 -1.602", "H 1.694 0.507 1.506", "H 0.431 -0.280 1.939", "H 0.813 2.513 0.348", "H -1.531 0.528 -1.726"], "saddle 1": ["Ge 1.385 -0.533 0.515", "Si 0.627 -3.300 1.868", "F 2.068 1.121 -0.100", "F -1.237 -2.370 -0.301", "N -1.629 0.121 -1.600", "O 0.371 3.226 0.437", "O -2.129 2.080 0.377", "O 0.825 1.214 -2.625", "H 1.456 -1.279 -0.812", "H 0.034 -0.022 1.002", "H 2.437 -0.866 1.572", "H 2.018 -3.836 1.652", "H -0.151 -4.564 2.143", "H 0.724 -2.692 3.243", "H -0.462 -2.560 0.459", "H -1.474 -0.809 -1.165", "H -2.370 0.050 -2.304", "H -0.750 0.462 -2.046", "H -1.903 0.810 -0.860", "H 0.614 3.633 1.283", "H 1.029 2.514 0.300", "H -2.296 1.677 1.242", "H -1.237 2.501 0.459", "H 1.365 1.297 -1.814", "H 0.687 2.125 -2.926"], "the products' complex": ["Ge 1.677 -2.265 1.339", "Si -1.372 0.652 1.945", "F 1.840 -3.319 2.921", "F 1.498 -1.103 -0.428", "N -0.862 -1.335 -1.649", "O 2.123 1.442 -0.492", "O -2.026 1.209 -1.822", "O -0.047 2.954 -1.148", "H 3.083 -2.604 0.837", "H 1.445 -0.958 2.102", "H 0.472 -3.049 0.810", "H -1.301 0.322 3.390", "H -1.496 -0.600 1.163", "H -0.147 1.380 1.544", "H -2.560 1.507 1.696", "H -1.454 -1.972 -1.106", "H -1.322 -0.393 -1.703", "H 0.079 -1.252 -1.182", "H -0.749 -1.717 -2.594", "H 1.912 0.472 -0.474", "H 2.840 1.535 -1.137", "H -1.342 1.871 -1.539", "H -2.777 1.346 -1.224", "H -0.261 3.466 -0.353", "H 0.745 2.411 -0.897"]}, "run_times": ["search by a learned potential (OrbMol-v2) plus a model of solvation (25 atoms): 559 s on 32 vCPUs (AMD EPYC).", "convergence of saddles, with the descents to their ends, by B3LYP-D4 in C-PCM water, in PySCF, 3 runs (25 atoms): 503 to 1,736 s each on 8 vCPUs (AMD EPYC).", "relaxation of the lowest candidates by B3LYP-D4 in C-PCM water, in PySCF, 2 runs (25 atoms): 400 to 477 s each on 8 vCPUs (AMD EPYC).", "vibrations by B3LYP-D4 in C-PCM water, in PySCF, 4 runs (17 to 25 atoms): 161 to 976 s each on 16 vCPUs (AMD EPYC).", "search by a learned potential (OrbMol-v2) plus a model of solvation, 4 runs (2 to 8 atoms): 11 to 20 s each on 4 vCPUs (AMD EPYC).", "relaxation of the lowest candidates by B3LYP-D4 in C-PCM water, in PySCF, 5 runs (2 to 17 atoms): 12 to 150 s each on 4 vCPUs (AMD EPYC).", "vibrations by B3LYP-D4 in C-PCM water, in PySCF, 4 runs (2 to 8 atoms): 7 to 54 s each on 4 vCPUs (AMD EPYC).", "search by a learned potential (OrbMol-v2) plus a model of solvation (17 atoms): 483 s on 16 vCPUs (AMD EPYC).", "def2-TZVPD single points in PySCF, in four functionals in SMD water, and in ωB97M-V also in C-PCM and a vacuum, 8 runs (2 to 25 atoms): 11 to 616 s each on 4 vCPUs (AMD EPYC, Intel Xeon)."]}